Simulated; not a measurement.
{"formula": "CeRhSb", "space_group": "Pnma", "property": "magnetic moments under pressure", "method": {"name": "r²SCAN, from cells of slightly less and more volume with the shape and atoms relaxed, at 0 K", "program": "dft", "known_error": "In our tests of r²SCAN on three strongly magnetic metals, the net moment's fall with pressure was within 12% of the measured one in two of them, but three times too small in YFe₂, and in 29 crystals whose d ln m/d ln V was 1 or more, another meta-GGA found no magnetic order in half, and typically differed by a factor of two in the rest."}, "notes": ["The values leave out spin–orbit coupling.", "The remaining notes are on the crystal's structure and ground state.", "r²SCAN leaves the 4f electron of trivalent Ce at the Fermi level, which can make an insulator a metal. A partly filled 4f shell has several states in r²SCAN, and a calculation can end in one that is up to 0.1 eV per atom above the lowest.", "r²SCAN can give a metal moments that are too large, or that the real one lacks, and can choose the wrong order."], "structure": {"cell": {"a": 7.437, "b": 4.66, "c": 7.811}, "sites": [["Ce", "4c", 0.0155, 0.25, 0.1998], ["Rh", "4c", 0.2967, 0.25, 0.92], ["Sb", "4c", 0.1854, 0.25, 0.5906]], "relaxed_in": "r²SCAN", "starting_structure": "a measured one from the Crystallography Open Database"}, "values": {"log_moment_slope_with_log_volume": 1.38, "hydrostatic_bulk_modulus_GPa": 96.9}, "ground_state": {"method": "r²SCAN", "program": "dft", "energy_above_hull_meV_per_atom": 0, "magnetic_order": "antiferromagnetic"}, "notes_on_the_results": {"notes": ["With 2% less and more volume (steps of 0.02 in ln V), and the shape and atoms relaxed, in the same magnetic order, the pressure changes by +2.03 and −1.85 GPa, which is a bulk modulus of 96.9 GPa. Each 1% of volume changes a by 0.51%, b by 0.27% and c by 0.22%.", "The integral of the spin density's size, which is 0.33 μB per atom, changes by −2.93% when squeezed and by +2.60% when stretched, so d ln m/d ln V is 1.38."]}, "run_times": {"this_property": ["r²SCAN relaxation in a fixed cell, 7 runs (24 atoms, 160 k-points, spin-polarised): from 8.9 min (3 steps) to 13 min (5 steps) on 16 vCPUs (AMD EPYC), summing to 73 min."]}}